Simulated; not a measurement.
{"formula": "AgIn", "space_group": "C2/m", "property": "relaxed structure and formation energy", "method": {"name": "r²SCAN", "program": "dft", "known_error": "On alloys and other crystals with few anions or none in our tests, it missed measured formation enthalpies by 0.05 eV per atom and volumes by 1.5% on average. Its competing phases and elements may have used any of our builds. Put on one zero, their energies agreed within 0.13 meV per atom in nine of ten, but about one magnetic run in fifty ended in another state."}, "notes": ["The hull is built from a list of measured and predicted phases of these elements, in the same method. Most of those were relaxed by a learned potential and then loosely by DFT, which in a few left the potential's cell as it was.", "In our tests the cohesive energies of 22 transition metals missed by 0.4 eV per atom on average, and a compound carries its elements' errors in proportion.", "The states at the Fermi level are averaged over about 0.1 eV.", "The formation energy is relative to fcc Ag and tetragonal In."], "values": {"formation_energy_eV_per_atom": -0.011, "energy_above_hull_meV_per_atom": 51, "cohesive_energy_eV_per_atom": 2.64, "band_gap_eV": 0.0, "states_at_fermi_level_per_eV_per_atom": 0.29, "unenhanced_sommerfeld_coefficient_mJ_per_K2_per_mol_of_atoms": 0.68, "density_g_per_cm3": 8.86, "volume_Å3_per_atom": 20.87, "magnetic_order": "none", "dimensions_of_bonding": 3, "is_polar": false, "nearest_neighbours_Å": {"Ag–In": 2.9}, "neighbours": {"Ag": "7 In at 2.90 to 3.25 Å and 4 Ag (2 at 2.94 and 2 at 3.01 Å)", "In": "7 Ag at 2.90 to 3.25 Å and 6 In (3 at 3.01 to 3.19 and 3 at 3.65 to 3.75 Å)"}, "lowest_mixture_of_other_formulas": [{"formula": "AgIn2", "space_group": "Fm-3m", "share_of_atoms": 0.6, "formation_energy_eV_per_atom": -0.066, "structure_is_by_analogy": true}, {"formula": "Ag3In", "space_group": "Pmmn", "share_of_atoms": 0.4, "formation_energy_eV_per_atom": -0.054, "structure_is_by_analogy": true}], "energy_above_that_mixture_meV_per_atom": 51}, "structure": {"cell": {"a": 11.882, "b": 3.005, "c": 4.951, "beta": 109.21}, "sites": [["Ag", "4i", 0.146, 0, 0.3188], ["In", "4i", 0.3925, 0, 0.2048]], "relaxed_in": "r²SCAN", "before_relaxation": {"source": "a calculated one from the Alexandria database", "space_group": "C2/m", "cell": {"a": 10.803, "b": 3.179, "c": 5.288, "beta": 109.64}, "sites": [["Ag", "4i", 0.1408, 0, 0.3204], ["In", "4i", 0.3885, 0, 0.1934]]}}, "notes_on_the_results": {"notes": ["DFT reaches this structure both by itself and after a learned potential has taken the relaxation's first steps. No distortion of lower symmetry was looked for, except any that an order of spins or orbitals brings, so the crystal may be unstable against one.", "Another structure of this formula, one from Alexandria in space group Pnma, lies 15 meV per atom below the crystal. That structure has a formation energy of −0.026 eV per atom and 21.0 Å³ per atom, and is listed with 8 atoms in its primitive cell. On its own mesh of k-points, that structure's gap is zero in r²SCAN.", "The AgIn₂ in the mixture lies 19 meV per atom below a measured form, which is in space group I4/mcm (COD 1509415).", "No lower state came from starting with parallel spins."]}, "run_times": {"relaxation_and_ground_state": ["The learned potential PET-MAD, first guess at the structure, which DFT may not use (4 atoms): 6 s on 4 vCPUs (AMD EPYC).", "r²SCAN single point, 5 runs (4 atoms): from 8 s (120 k-points, spin-polarised) to 14 s (405 k-points, spin-polarised, light settings) on 4 vCPUs (Intel Xeon), summing to 55 s.", "r²SCAN relaxation, 2 runs (4 atoms): 25 s (540 k-points, 18 steps) and 69 s (3,000 k-points, 8 steps) on 16 vCPUs (Intel Xeon).", "r²SCAN relaxation, 4 runs (4 atoms): from 10 s (200 k-points, 4 steps) to 31 s (450 k-points, 10 steps) on 4 vCPUs (Intel Xeon), summing to 76 s.", "r²SCAN single point with band energies (4 atoms, 600 k-points, bands at 817 k-points): 13 s on 16 vCPUs (Intel Xeon).", "Together these used 38 vCPU-minutes."]}}